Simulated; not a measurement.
{"formula": "Mg2ScO2(PO4)", "space_group": "C2/c", "property": "relaxed structure and formation energy", "method": {"name": "r²SCAN", "program": "dft", "known_error": "On oxides and halides in our tests, it missed measured formation enthalpies by 0.07 eV per atom and volumes by 1% on average. Its competing phases and elements may have used any of our builds. Put on one zero, their energies agreed within 0.13 meV per atom in nine of ten, but about one magnetic run in fifty ended in another state."}, "notes": ["A learned potential took the relaxation's first steps, and DFT finished it. No distortion of lower symmetry was looked for, except any that an order of spins or orbitals brings, so the crystal may be unstable against one.", "The hull is built from a list of measured and predicted phases of these elements, in the same method. Most of those were relaxed by a learned potential and then loosely by DFT, which in a few left the potential's cell as it was.", "In our tests the cohesive energies of 22 transition metals missed by 0.4 eV per atom on average, and a compound carries its elements' errors in proportion.", "A label such as O1 counts that element's sites, in the structure's order.", "Our list of phases has no other structure of this formula, so none was compared.", "The gap in r²SCAN is typically 20 to 30% too narrow, by our tests."], "structure": {"cell": {"a": 11.115, "b": 6.501, "c": 6.567, "beta": 105.45}, "sites": [["Mg", "8f", 0.2238, 0.0874, 0.1314], ["Sc", "4e", 0, 0.7736, 0.25], ["P", "4e", 0, 0.3295, 0.25], ["O", "8f", 0.0374, 0.1907, 0.0884], ["O", "8f", 0.1055, 0.4752, 0.3603], ["O", "8f", 0.1808, 0.1346, 0.8105]], "relaxed_in": "r²SCAN", "before_relaxation": {"source": "a calculated one from the Alexandria database", "space_group": "C2/c", "cell": {"a": 11.176, "b": 6.623, "c": 6.629, "beta": 106.03}, "sites": [["Mg", "8f", 0.2228, 0.087, 0.1321], ["Sc", "4e", 0, 0.7674, 0.25], ["P", "4e", 0, 0.3299, 0.25], ["O", "8f", 0.0372, 0.1934, 0.0884], ["O", "8f", 0.1064, 0.4743, 0.3609], ["O", "8f", 0.1797, 0.1362, 0.8097]]}}, "values": {"formation_energy_eV_per_atom": -3.036, "energy_above_hull_meV_per_atom": 81, "cohesive_energy_eV_per_atom": 5.82, "band_gap_eV": 5.31, "gap_is_direct": false, "least_direct_gap_eV": 5.35, "density_g_per_cm3": 3.2, "volume_Å3_per_atom": 11.44, "magnetic_order": "none", "dimensions_of_bonding": 3, "is_polar": false, "nearest_neighbours_Å": {"P–O": 1.53, "Mg–O": 2.0, "Sc–O": 2.03}, "neighbours": {"Mg": "5 O at 2.00 to 2.12 Å", "Sc": "6 O (2 at 2.03, 2 at 2.16 and 2 at 2.28 Å) [distorted ScO₆ trigonal prism; 2 more O at 2.98 Å]", "P": "4 O at 1.53 Å", "O1": "1 P at 1.53 Å, 1 Mg at 2.12 Å and 1 Sc at 2.16 Å", "O2": "1 P at 1.53 Å, 1 Mg at 2.02 Å and 1 Sc at 2.28 Å", "O3": "3 Mg (1 at 2.00, 1 at 2.06 and 1 at 2.08 Å) and 1 Sc at 2.03 Å"}, "shortest_distances_of_other_pairs_Å": {"Mg–Mg": 2.89, "Mg–Sc": 3.16}, "lowest_mixture_of_other_formulas": [{"formula": "Mg3(PO4)2", "space_group": "P2_1/c", "share_of_atoms": 0.65, "formation_energy_eV_per_atom": -2.855, "structure_is_from": "the Materials Project"}, {"formula": "Sc2O3", "space_group": "Ia-3", "share_of_atoms": 0.25, "formation_energy_eV_per_atom": -3.857, "structure_is_from": "the Materials Project"}, {"formula": "MgO", "space_group": "Fm-3m", "share_of_atoms": 0.1, "formation_energy_eV_per_atom": -2.973, "structure_is_from": "the Materials Project"}], "energy_above_that_mixture_meV_per_atom": 81}, "notes_on_the_results": {"notes": ["Through its 5 O, Mg shares edges with 1 Mg and 2 Sc, and corners with 4 Mg (Mg–O–Mg 118 to 123°), 1 Sc and 2 P. Through its 6 O, Sc shares edges with 4 Mg and 1 P, and corners with 2 Mg and 2 P. Through its 4 O, P shares an edge with 1 Sc, and corners with 4 Mg and 2 Sc.", "The formation energy is relative to hcp Mg, hcp Sc (ferromagnetic in r²SCAN, unlike the real metal; the moments lower that metal by about 40 meV per Sc atom), black P (measured enthalpies usually start from red P or else from white P, which lies higher) and O₂ molecules.", "No moments survive from a start with parallel spins.", "The band gap is indirect, from a point near k = (0, 0.41, 0) to the zone-boundary point k = (1, 0, 0). The least direct gap lies at a point near k = (0, 0.41, 0). Here k is in the reciprocal axes of the conventional cell."]}, "run_times": {"relaxation_and_ground_state": ["The learned potential PET-MAD, first guess at the structure, which DFT may not use (20 atoms): 15 s on 4 vCPUs (AMD EPYC).", "r²SCAN single point (20 atoms, 48 k-points, spin-polarised): 13 s on 4 vCPUs (AMD EPYC).", "r²SCAN single point (20 atoms, 180 k-points): 7 s on 16 vCPUs (AMD EPYC).", "r²SCAN relaxation (20 atoms, 48 k-points, 6 steps): 11 s on 16 vCPUs (AMD EPYC).", "r²SCAN single point with band energies, 2 runs (20 atoms, 48 k-points): 5 s (bands at 36 k-points) and 8 s (bands at 99 k-points) on 16 vCPUs.", "r²SCAN single point with band energies (20 atoms, 48 k-points, bands at 30 k-points): 15 s on 4 vCPUs (AMD EPYC).", "Together these used 11 vCPU-minutes."]}}